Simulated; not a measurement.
{"formula": "Ti3AlC2", "space_group": "P6_3/mmc", "property": "the optical frequencies, with the atoms that move in each", "method": {"name": "lattice dynamics at Γ, starting from the crystal as relaxed in B3LYP", "program": "our DFT code", "run_in": "B3LYP", "as_run": ["Our DFT code calculated the vibrations at Γ from displacements in B3LYP, for the relaxed crystal. No second code here has checked a metal's vibrations in a hybrid."], "in_general": "The harmonic frequencies at the zone centre of the primitive cell are calculated in the ground state's own method and magnetic order, for a metal or an insulator. They leave out the longitudinal shift, anharmonicity and the rest of the zone, so they can't show that a crystal is stable. Against 15 or more crystals' measurements, r²SCAN's and HSE06's highest frequency was typically 2 or 3% off, more if soft. Our DFT code gives the force constants, or VASP the forces on displaced atoms, from which our own scripts take them. The scripts impose the crystal's symmetry and the acoustic sum rule, and find the modes."}, "notes": ["Our DFT code calculated the vibrations at Γ from displacements in B3LYP, for the relaxed crystal. No second code here has checked a metal's vibrations in a hybrid."], "values": {"lowest_optical_vibration_at_Γ_in_cm⁻¹": 75, "highest_vibration_at_Γ_without_the_longitudinal_shift_in_cm⁻¹": 667}, "structure": {"cell": {"a": 3.086, "c": 18.607}, "sites": [["Ti", "2a", 0, 0, 0], ["Ti", "4f", "1/3", "2/3", 0.1273], ["Al", "2b", 0, 0, 0.25], ["C", "4f", "1/3", "2/3", 0.5699]], "relaxed_in": "B3LYP", "starting_structure": "a calculated one from the Materials Project"}, "notes_on_the_results": {"notes": ["Optical vibrations at Γ in cm⁻¹, each with the element that has the largest share of its kinetic energy: 75 (×2, 86% Ti), 112 (88% Ti), 124 (×2, 62% Al), 155 (×2, 94% Ti), 165 (×2, 84% Al), 195 (×2, 57% Ti), 199 (48% Al), 269 (×2, 100% Ti), 271 (×2, 98% Ti), 272 (94% Ti), 276 (74% Al), 336 (51% Al), 379 (95% Ti), 402 (80% Ti), 526 (80% C), 544 (82% C), 592 (×2, 94% C), 605 (×2, 86% C), 609 (×2, 92% C), 610 (×2, 86% C), 656 (94% C), 667 (94% C).", "Each element's frequency in cm⁻¹, if one of its atoms moved in every primitive cell, all in step, with the other atoms held, as a root mean square over sites and directions: Ti 270, Al 205 and C 573. That leaves out the forces between an atom and its own copies, the nearest 3.1 Å away, so an atom that moved alone could be far faster. The root mean square of all the frequencies at Γ, with the three acoustic ones as zero, is 391 cm⁻¹."]}, "run_times": {"this_calculation": ["Our DFT code, B3LYP finite-difference Γ-point phonons with their ground state (12 atoms, 768 k-points): 68 min on 32 vCPUs (Intel Xeon).", "Our DFT code, r²SCAN single point with band energies (12 atoms, 507 k-points, bands at 153 k-points): 10 s on 16 vCPUs (Intel Xeon).", "Together these used 36 vCPU-hours."]}}